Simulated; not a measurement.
{"formula": "Rb2VO(P2O7)", "space_group": "Pnma", "property": "effective masses", "method": {"name": "r²SCAN+U without spin–orbit coupling or phonons, as the bare bands' conductivity masses, averaged over each edge's carriers at 300 K", "program": "The DFT code and BoltzTraP2 26.3.1"}, "notes": ["A carrier's mass is the harmonic mean over directions.", "The distance to the next band is the least at one k-point, among the states within 0.1 eV of the edge.", "A density-of-states mass is that of one band with both spins which would hold as many carriers.", "The moments are held in their order, which a real crystal may have lost at 300 K. Another order, even of nearly the same energy, can halve or double a heavy mass.", "Values are capped at 50 mₑ. A heavier mass is only rough, and the interpolation's noise can make it far too light.", "These masses can depend strongly on the U, and with the same U two codes differed by a quarter in one of our tests. Real carriers in such a crystal may hop as small polarons, which are left out.", "The remaining notes are on the crystal's structure and ground state.", "r²SCAN+U can choose the wrong magnetic order, or give one to a crystal that really has none.", "A U can give moments to a compound with one d electron that really has none, as it does the metal SrVO₃, and VO₂, whose ions really pair."], "caution": "Some of these results are doubtful; see the notes after them.", "structure": {"cell": {"a": 12.465, "b": 7.206, "c": 9.547}, "sites": [["Rb", "4c", 0.1001, 0.25, 0.1322], ["Rb", "4c", 0.3958, 0.25, 0.9173], ["V", "4c", 0.2886, 0.25, 0.475], ["P", "8d", 0.1528, 0.0453, 0.7239], ["O", "4c", 0.1583, 0.25, 0.7947], ["O", "4c", 0.4087, 0.25, 0.5322], ["O", "8d", 0.0396, 0.5159, 0.7088], ["O", "8d", 0.2241, 0.5663, 0.8231], ["O", "8d", 0.2111, 0.0604, 0.5821]], "relaxed_in": "r²SCAN+U (U = 1 eV on V)", "starting_structure": "a calculated one from the Materials Project"}, "values": {"electron_mass_mₑ": 15, "electron_masses_by_direction_mₑ": {"along c": 12, "along b": 14, "along a": 24}, "electron_density_of_states_mass_mₑ": 6.5, "effective_density_of_conduction_states_at_300_K_per_cm3": 4.2e+20, "conduction_bottom_at": "Γ", "distance_to_the_next_conduction_band_of_its_spin_eV": 0.0, "distance_to_the_conduction_bottom_of_the_other_spin_eV": 0.71, "hole_mass_mₑ": 14, "hole_masses_by_direction_mₑ": {"along c": 7.2, "along b": 14, "along a": "over 50"}, "hole_density_of_states_mass_mₑ": 8.0, "effective_density_of_valence_states_at_300_K_per_cm3": 5.6e+20, "valence_top_at": "Γ", "distance_to_the_next_valence_band_of_its_spin_eV": 0.0, "distance_to_the_valence_top_of_the_other_spin_eV": 1.49}, "ground_state": {"method": "r²SCAN+U", "program": "dft", "energy_above_hull_meV_per_atom": 7, "magnetic_order": "ferromagnetic", "kind_of_order_is_decided_in_this_method": false}, "notes_on_the_results": {"notes": ["Holes, whose edge lies at Γ: 7.23 mₑ along c, 14.3 along b and 570 along a, with a harmonic mean of 14.3. Their density-of-states mass, that of one band with both spins which would hold as many carriers as all their valleys do, is 7.96 mₑ. At the edge's own wavevector, the next band of its spin lies 0.01 eV lower. Among the states within 0.1 eV of the edge, that vertical distance falls to zero. The other spin's edge lies about 1.49 eV lower.", "The remaining notes are on the crystal's structure and ground state.", "The crystal lies 7 meV per atom above another structure of this formula, a measured one (COD 1530290) in space group P2_12_12_1.", "The magnetic order is undecided, since the lowest states are too close to rank with confidence."], "on_the_method": {"known_error": "We have no test on magnets or on bands as narrow as its electrons' and holes', whose masses depend strongly on the functional and the U, and whose real carriers often hop as small polarons."}}, "run_times": {"this_property": ["r²SCAN+U single point with band energies, 8 runs (52 atoms, 48 k-points, spin-polarised): from 33 s (bands at 2 k-points) to 4.1 min (bands at 160 k-points) on 16 vCPUs, summing to 20 min.", "BoltzTraP2, band interpolation and Boltzmann transport (52 atoms, 12 bands, 134 irreducible k-points): 4 s on 4 vCPUs (AMD EPYC).", "Together these used 5.3 vCPU-hours."]}}